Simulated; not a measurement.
{"material": "WS₂ on MoTe₂", "family": "stacked monolayers of transition-metal dichalcogenides", "design": {"first": "MoTe2", "second": "WS2"}, "what": "The band offsets of one monolayer on another. The barrier for an electron is the second sheet's conduction edge less the first's, and for a hole the first's valence edge less the second's. Where a sheet's two faces are of different elements, the one named last faces the other sheet. A polar sheet's free structure may be given either way up. No sheet's stability was tested. Structures are Cartesian, in Å.", "method": "Each free sheet is relaxed in r²SCAN+rVV10 within its structure type, after a rough relaxation in PBEsol. Its band edges against the vacuum are HSE06's, with r²SCAN's shift by spin–orbit coupling. A slightly strained common cell, relaxed in r²SCAN+rVV10, adds the dipole that joining makes. It stands for a twisted or incommensurate stack, on which the spacing and binding depend. The sheets' mixing of states and screening of each other are left out, as are excitons, and an alloy is one ordered cell. All is in VASP, without spin polarisation.", "check_against_measurements": {"summary": "Five measured barriers for electrons, all between dichalcogenides of Mo, W or Pt, were missed by 0.07 eV on average, and the difference between two that share a sheet by 0.13 eV, against 0.29 for predicting no change. Three are differences of excitons' energies that neglect their binding, so are probably too small (Baranowski 2017, Catanzaro 2023, Zhao 2024), one is converted from a valence offset (Li 2021, with Goryca 2019's gaps), and the only one from tunnelling spectra was missed by 0.26 eV (Zhang 2025). No polar sheet, no sheet of Zr, Hf or Pd, and no gap or binding energy was checked.", "properties": {"barrier for electrons": {"bar": "missed, with only five measured junctions and four independent changes, where it asks for six of each (their error in a change was 0.13 eV, against 0.29 for predicting none)", "least_change_taken_as_resolved": "0.3 eV"}}, "failed": {"barrier for holes": "an error in a change of 1.12 eV, against a bar of 0.35 and 1.07 for predicting no change, mostly through three doubtful measurements among nine"}}, "caution": "Some of these results are doubtful; see the notes after them.", "first": {"name": "MoTe2", "formula": "MoTe2", "structure_type": "trigonal prisms, like MoS₂", "edges_against_the_facing_vacuum_eV": {"r2SCAN": {"valence": -5.036, "conduction": -3.867}, "HSE06": {"valence": -5.216, "conduction": -3.713}, "HSE06_with_spin_orbit_shift": {"valence": -5.084, "conduction": -3.716}}, "edges_in_this_cell's_zone": ["K", "K"], "gap_eV": 1.367, "least_direct_gap_eV": 1.367, "vacuum_rise_from_far_to_facing_side_eV": 0.0, "before_relaxing": {"symbols": ["Te", "Mo", "Te"], "cell": [[3.5894, 0.0, 0.0], [-1.7947, 3.108512, 0.0], [0.0, 0.0, 17.58497]], "positions": [[0.0, 2.072341, 7.0], [0.0, 0.0, 8.792485], [0.0, 2.072341, 10.58497]]}, "relaxed": {"symbols": ["Te", "Mo", "Te"], "cell": [[3.542262, 0.0, 0.0], [-1.771131, 3.067689, 0.0], [0.0, 0.0, 17.591053]], "positions": [[-0.0, 2.045126, 7.0], [-0.0, 0.0, 8.795526], [-0.0, 2.045126, 10.591053]]}}, "second": {"name": "WS2", "formula": "WS2", "structure_type": "trigonal prisms, like MoS₂", "edges_against_the_facing_vacuum_eV": {"r2SCAN": {"valence": -5.894, "conduction": -3.929}, "HSE06": {"valence": -6.093, "conduction": -3.777}, "HSE06_with_spin_orbit_shift": {"valence": -5.878, "conduction": -3.834}}, "edges_in_this_cell's_zone": ["K", "K"], "gap_eV": 2.044, "least_direct_gap_eV": 2.044, "vacuum_rise_from_far_to_facing_side_eV": -0.0, "before_relaxing": {"symbols": ["S", "W", "S"], "cell": [[3.1702, 0.0, 0.0], [-1.5851, 2.745474, 0.0], [0.0, 0.0, 17.166287]], "positions": [[0.0, 1.830316, 7.0], [0.0, 0.0, 8.583144], [0.0, 1.830316, 10.166287]]}, "relaxed": {"symbols": ["S", "W", "S"], "cell": [[3.173337, 0.0, 0.0], [-1.586668, 2.74819, 0.0], [0.0, 0.0, 17.126216]], "positions": [[-0.0, 1.832127, 7.0], [-0.0, 0.0, 8.563108], [-0.0, 1.832127, 10.126216]]}}, "alignment": "type II, with electrons in WS₂ and holes in MoTe₂, 1.31 eV apart", "barriers_from_first_into_second_eV": {"electron": -0.062, "hole": 0.738}, "stack": {"principal_strains": [[0.0079, 0.0079], [-0.0077, -0.0077]], "spacing_A": 3.658, "rigid_binding_meV_per_A2": 17.43, "rise_of_second_sheet_by_the_dipole_eV": 0.056, "before_relaxing": {"symbols": ["Te", "Mo", "Te", "Te", "Mo", "Te", "Te", "Mo", "Te", "Te", "Mo", "Te", "Te", "Mo", "Te", "Te", "Mo", "Te", "Te", "Mo", "Te", "S", "W", "S", "S", "W", "S", "S", "W", "S", "S", "W", "S", "S", "W", "S", "S", "W", "S", "S", "W", "S", "S", "W", "S", "S", "W", "S"], "cell": [[9.446267, 0.0, 0.0], [-4.723133, 8.180708, 0.0], [0.0, 0.0, 24.209269]], "positions": [[4.0484, 0.779115, 7.0], [6.0726, 1.168673, 8.795526], [4.0484, 0.779115, 10.591053], [3.373667, 4.285133, 7.0], [5.397867, 4.67469, 8.795526], [3.373667, 4.285133, 10.591053], [0.674733, 1.947788, 7.0], [2.698934, 2.337345, 8.795526], [0.674733, 1.947788, 10.591053], [2.698934, 7.791151, 7.0], [0.0, 0.0, 8.795526], [2.698934, 7.791151, 10.591053], [0.0, 5.453805, 7.0], [2.0242, 5.843363, 8.795526], [0.0, 5.453805, 10.591053], [6.747334, 3.11646, 7.0], [-0.674733, 3.506018, 8.795526], [6.747334, 3.11646, 10.591053], [-3.373667, 6.622478, 7.0], [-1.349466, 7.012035, 8.795526], [-3.373667, 6.622478, 10.591053], [-1.264377, 4.714838, 17.209269], [-2.838755, 5.623805, 15.646161], [-1.264377, 4.714838, 14.083053], [1.884378, 4.714838, 17.209269], [0.31, 5.623805, 15.646161], [1.884378, 4.714838, 14.083053], [5.033134, 4.714838, 17.209269], [3.458756, 5.623805, 15.646161], [5.033134, 4.714838, 14.083053], [0.310001, 1.987935, 17.209269], [-1.264378, 2.896903, 15.646161], [0.310001, 1.987935, 14.083053], [3.458756, 1.987935, 17.209269], [1.884378, 2.896903, 15.646161], [3.458756, 1.987935, 14.083053], [6.607512, 1.987935, 17.209269], [5.033134, 2.896903, 15.646161], [6.607512, 1.987935, 14.083053], [-2.838755, 7.441741, 17.209269], [0.31, 0.17, 15.646161], [-2.838755, 7.441741, 14.083053], [0.310001, 7.441741, 17.209269], [3.458756, 0.17, 15.646161], [0.310001, 7.441741, 14.083053], [3.458756, 7.441741, 17.209269], [6.607511, 0.17, 15.646161], [3.458756, 7.441741, 14.083053]]}, "relaxed": {"symbols": ["Te", "Mo", "Te", "Te", "Mo", "Te", "Te", "Mo", "Te", "Te", "Mo", "Te", "Te", "Mo", "Te", "Te", "Mo", "Te", "Te", "Mo", "Te", "S", "W", "S", "S", "W", "S", "S", "W", "S", "S", "W", "S", "S", "W", "S", "S", "W", "S", "S", "W", "S", "S", "W", "S", "S", "W", "S"], "cell": [[9.446267, 0.0, 0.0], [-4.723133, 8.180708, 0.0], [0.0, 0.0, 24.377971]], "positions": [[4.048448, 0.779133, 7.000186], [6.071738, 1.169659, 8.786397], [4.048708, 0.778041, 10.575848], [3.373617, 4.28502, 7.0], [5.39736, 4.67425, 8.785234], [3.375234, 4.284327, 10.576348], [0.674838, 1.948025, 7.000072], [2.700631, 2.337432, 8.785837], [0.678318, 1.947808, 10.568069], [2.698497, 7.791243, 7.000245], [-0.000543, -0.000809, 8.786393], [2.694451, 7.793461, 10.572096], [-2.1e-05, 5.453917, 7.000245], [2.023965, 5.842836, 8.787067], [0.001966, 5.45465, 10.576839], [6.747318, 3.116422, 7.000003], [-0.674763, 3.507388, 8.786732], [6.746725, 3.120155, 10.574484], [-3.373501, 6.622424, 7.000184], [-1.34916, 7.011616, 8.787632], [-3.37619, 6.617714, 10.573197], [-1.265255, 4.714536, 17.375953], [-2.838257, 5.624111, 15.803779], [-1.266094, 4.713577, 14.230074], [1.884449, 4.714406, 17.376417], [0.30905, 5.62394, 15.804277], [1.881745, 4.715321, 14.229738], [5.033322, 4.71422, 17.375105], [3.459093, 5.623021, 15.804501], [5.035196, 4.714766, 14.22867], [0.309145, 1.988568, 17.377964], [-1.266021, 2.897018, 15.806305], [0.307088, 1.988514, 14.240136], [3.460072, 1.988789, 17.376314], [1.884169, 2.897498, 15.805425], [3.457158, 1.990228, 14.230241], [6.607376, 1.987623, 17.376009], [5.033029, 2.896975, 15.803183], [6.607027, 1.984687, 14.23282], [-2.837985, 7.441329, 17.3765], [0.310512, 0.169832, 15.80715], [-2.836083, 7.445684, 14.233679], [0.310042, 7.442124, 17.376391], [3.460093, 0.171468, 15.804033], [0.310787, 7.440636, 14.228252], [3.458725, 7.441405, 17.377971], [6.607859, 0.168531, 15.805028], [3.462544, 7.439674, 14.235108]]}}, "notes_on_the_results": {"warnings": ["One barrier is too near zero for this method to settle the type of alignment."]}, "run_times": ["r²SCAN+rVV10 relaxation of a free sheet in VASP, on 9×9 k-points (3 atoms): 271 s on 16 vCPUs (Intel Xeon).", "r²SCAN and HSE06 bands of a free sheet in VASP, on 18×18 k-points, 2 runs (3 atoms): 262 to 328 s each on 16 vCPUs (AMD EPYC, Intel Xeon).", "r²SCAN bands of a free sheet with spin–orbit coupling in VASP, on 36×36 k-points, 2 runs (3 atoms): 400 to 440 s each on 16 vCPUs (AMD EPYC, Intel Xeon).", "r²SCAN+rVV10 relaxation of a free sheet in VASP, on 10×10 k-points (3 atoms): 177 s on 16 vCPUs (AMD EPYC).", "r²SCAN+rVV10 search for the stack's spacing in VASP, on 3×3 k-points (48 atoms): 2,166 s on 16 vCPUs (Intel Xeon).", "r²SCAN+rVV10 relaxation of the stack in VASP, on 3×3 k-points (48 atoms): 1,685 s on 16 vCPUs (Intel Xeon).", "r²SCAN+rVV10 energy and dipole of the stack in VASP, on 3×3 k-points (48 atoms): 938 s on 16 vCPUs (AMD EPYC).", "r²SCAN+rVV10 energy and dipole of the stack's lower sheet in VASP, on 3×3 k-points (21 atoms): 357 s on 16 vCPUs (AMD EPYC).", "r²SCAN+rVV10 energy and dipole of the stack's upper sheet in VASP, on 3×3 k-points (27 atoms): 687 s on 16 vCPUs (Intel Xeon)."]}